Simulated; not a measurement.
{"molecule": "GaMe2Et", "what": "The cross section and rate for the ionisation of ethyldimethylgallium by electrons, with its polarisability, in the gas", "formula": "C4H11Ga", "ligands": {"Me": "methyl", "Et": "ethyl"}, "about": "Each species is calculated as one molecule in vacuum, in its lowest form found. Molecules are chosen to fill series, and some have never been made.", "series": ["The ions of MMe2Et, in the gas", "The ions of GaEtX2, in the gas", "The ions of GaMe2X, in the gas", "The ions of GaMeₙEt, in the gas", "The ions of GaMe₃₋ₙEtₙ, in the gas"], "method": {"structure": "The lowest form found of the neutral, a singlet, from starts that the learned potential OrbMol-v2 proposed. It was relaxed in ωB97X-D3(BJ), in PySCF.", "cross_section": "The binary-encounter-Bethe (BEB) model of Kim and Rudd (Phys. Rev. A 50, 3954), a formula with no fitted constant, on the binding and kinetic energies of Hartree–Fock orbitals from PySCF 2.15.1. Those are in def2-TZVP. The level with the largest share (100%) of the orbital that ωB97X-D3(BJ)'s ion lacks is moved to ωB97M-V's vertical ionisation energy, as is any that lies above that, and the others keep Hartree–Fock's energies, which are often too deep. The rates depend strongly on those levels, so they're rougher than the peak. It's the total over all the ions that a collision gives, but leaves out excitation followed by autoionisation. Orbitals of like energies are listed together. Atoms beyond Ne have that basis uncontracted, and SBKJC core potentials, after Huo and Kim (Chem. Phys. Lett. 319, 576). Ionisation from those cores is left out.", "on_G₀W₀'s_levels": "The same sum, on ωB97X-D3(BJ)'s orbitals in that basis, with their binding energies from PySCF's G₀W₀ (density-fitted, by analytic continuation), and with no level moved. Each estimates a band of the photoelectron spectrum, without spin–orbit coupling, though beyond about 20 eV a real band often breaks up into satellites. Levels that DFT puts deeper than 40 eV only keep DFT's energies, and are marked so. A level's make-up is Löwdin's, in the free atoms' orbitals.", "dipole_and_polarisability": "ωB97M-V without its VV10 term, in PySCF, with all electrons in x2c-TZVPPall and diffuse functions. The polarisability is the electronic part alone, from the dipole in small static fields."}, "checks_against_measurements": ["On 13 measured peak cross sections of main-group molecules (etchants, CO2 and halides of Si, Ga, Ge and Sn), BEB on Hartree–Fock's levels is off by a mean of 1.54 Å² (20.6%), and it misses the limits that were set beforehand (20% in values, 50% in their differences, and 85% of those with the right sign). Its mean signed error is -9.8%, and its largest is 3.71 Å². Its differences between related molecules are 38% off, and 10 of the 11 that are clearly not zero have the right sign. On those 13, BEB on G₀W₀'s levels is off by 22.7%, and misses the limits too. On 7 more (alcohols, oxides of nitrogen and C2H2), which are too few to judge, the two are off by 12.5% and 20.6%, or 16.1% and 19.5% with a rough value for SiMe4.", "The rates, and the cross sections away from the peak, aren't checked.", "On 240 measured photoelectron bands up to 20 eV, of 50 small closed-shell molecules with no metal (matched in order), G₀W₀ is off by a mean of 0.24 eV (1.6%) and at most 1.0 eV, which passes the limit of 3% that was set beforehand. On 58 measured first bands of closed shells, many with heavy atoms, G₀W₀ is off by a mean of 0.15 eV (1.3%) and at most 0.5 eV, which passes the limit of 3% that was set beforehand. Radicals' aren't checked.", "On 16 measured polarisabilities (of hydrides, halides, three metallocenes and OsO4), ωB97M-V is off by a mean of 0.31 Å³ (3.6%), which passes the limit of 6% that was set beforehand, as do its trends. It had no case like this one, so this counts as unchecked."], "vertical_ionisation_energy_eV": {"ωB97M-V": 9.12, "PBE0-D3(BJ)": 8.88, "r²SCAN-D4": 8.73, "B2GP-PLYP-D3(BJ)": 9.07, "CCSD(T)": 9.21}, "Hartree–Fock_orbitals_[binding_eV,kinetic_eV,electrons]": [[9.9, 35.6, 2, "moved to the ionisation energy"], [10.3, 34.9, 2], [13.0, 27.7, 2], [13.5, 29.9, 2], [14.2, 27.6, 4], [14.6, 25.4, 6], [15.8, 24.2, 4], [22.2, 35.2, 2], [24.7, 37.2, 4], [27.2, 38.9, 2], [31.0, 347.3, 10], [122.2, 166.8, 6], [178.2, 88.6, 2], [304.8, 435.9, 8]], "BEB_cross_section_Å²": {"10 eV": 0.136, "12 eV": 0.652, "15 eV": 1.84, "20 eV": 5.3, "30 eV": 10.1, "50 eV": 14.0, "70 eV": 14.8, "100 eV": 14.4, "200 eV": 11.5, "500 eV": 6.85, "1000 eV": 4.23}, "its_peak": {"eV": 74, "Å²": 14.8}, "BEB_rate_coefficient_for_Maxwellian_electrons_m³_per_s": {"kT = 2 eV": {"value": 3.6e-16, "with_the_methods'_highest_and_lowest_ionisation_energies": [3.5e-16, 4.2e-16]}, "kT = 3 eV": {"value": 2.9e-15, "with_the_methods'_highest_and_lowest_ionisation_energies": [2.8e-15, 3.1e-15]}, "kT = 5 eV": {"value": 1.9e-14, "with_the_methods'_highest_and_lowest_ionisation_energies": [1.9e-14, 2e-14]}, "kT = 10 eV": {"value": 1e-13, "with_the_methods'_highest_and_lowest_ionisation_energies": [1e-13, 1e-13]}}, "on_G₀W₀'s_levels": {"G₀W₀_levels_[binding_eV,kinetic_eV,electrons,make-up]": [[9.3, 38.0, 2, "69% C 2p"], [9.8, 37.7, 2, "73% C 2p"], [12.4, 28.6, 2, "51% C 2p, 47% H 1s"], [12.7, 31.3, 2, "67% C 2p, 27% H 1s"], [13.4, 28.3, 4, "60% C 2p, 34% H 1s"], [13.8, 26.5, 6, "60% C 2p, 32% H 1s"], [14.7, 25.1, 2, "64% C 2p"], [15.0, 24.7, 2, "64% C 2p, 31% H 1s"], [19.9, 38.9, 2, "38% C 2s, 36% H 1s"], [21.7, 48.7, 4, "48% C 2s, 36% H 1s"], [23.7, 87.5, 2, "49% C 2s, 25% H 1s"], [25.3, 321.0, 6, "91% Ga 3d"], [25.4, 353.3, 4, "100% Ga 3d"], [104.4, 165.6, 6, "100% Ga 3p", "DFT's"], [155.3, 87.9, 2, "99% Ga 3s", "DFT's"], [278.9, 435.5, 8, "99% C 1s", "DFT's"]], "BEB_cross_section_Å²": {"10 eV": 0.119, "12 eV": 0.667, "15 eV": 2.28, "20 eV": 6.09, "30 eV": 11.3, "50 eV": 15.3, "70 eV": 16.1, "100 eV": 15.6, "200 eV": 12.4, "500 eV": 7.47, "1000 eV": 4.62}, "its_peak": {"eV": 72, "Å²": 16.1}, "BEB_rate_coefficient_for_Maxwellian_electrons_m³_per_s": {"kT = 2 eV": 4e-16, "kT = 3 eV": 3.3e-15, "kT = 5 eV": 2.2e-14, "kT = 10 eV": 1.1e-13}, "agreement": "Its first level, at 9.34 eV, is 2% above ωB97M-V's vertical ionisation energy. Its peak is 9% above that on Hartree–Fock's levels, and its rate at kT = 3 eV is 15% above theirs."}, "in_ωB97M-V": {"dipole_moment_D": 0.1, "mean_polarisability_Å³": 12.1}, "atoms_in_ωB97X-D3(BJ)_Å": "Ga 0.000 0.000 0.000; C 1.903 -0.222 -0.475; H 2.379 0.717 -0.796; H 2.011 -0.958 -1.288; H 2.470 -0.619 0.384; C -1.020 -1.578 0.604; H -0.517 -2.063 1.457; H -2.051 -1.335 0.904; H -1.067 -2.330 -0.202; C 0.030 2.903 -0.624; C -0.874 1.768 -0.132; H 0.434 2.692 -1.628; H 0.898 3.045 0.040; H -0.499 3.870 -0.682; H -1.297 2.008 0.861; H -1.756 1.658 -0.790", "run_times": ["ωB97X-D3(BJ) relaxations of a neutral species, with its vibrations, and its single points in four functionals and with spin–orbit coupling, and its ions at that structure, its Hartree–Fock orbitals and its dipole in small fields, in PySCF (16 atoms): 340 s on 8 vCPUs (AMD EPYC).", "ωB97X-D3(BJ) single points of a neutral and its cation, with the neutral's Hartree–Fock orbitals and G0W0 levels, in PySCF (16 atoms): 98 s on 4 vCPUs (AMD EPYC)."]}